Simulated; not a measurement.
{"material": "amorphous Si₀.₆Mg₀.₄O₀.₉₇N₀.₄₂ on GaN", "family": "amorphous insulators on GaN and silicon carbide", "design": {"channel": "GaN", "host": "Si", "guest": "Mg", "share": 0.4, "nitrogen": 0.3}, "what": "one cell of amorphous Si₀.₆Mg₀.₄O₀.₉₇N₀.₄₂", "formula": "Mg21N22O52Si32", "method": "Quenched from the melt with the learned potential PET-MAD, which also gave the vibrations, and relaxed with its cell in r²SCAN (our DFT code). The gap with vibrations is from one snapshot, so its difference from the gap at rest is noisy. A gap is at Γ. It passes over one filled level for every 20 anions, and up to as many empty ones that are spread over fewer than ten atoms. The optical permittivity is from r²SCAN in VASP.", "check_against_measurements": {"summary": "Barriers for holes were compared with 18 photoemission values from three groups, mostly of simple oxides on GaN. A change of insulator within one group's values was 0.63 eV off, against 1.03 eV for predicting no change, but among the metal oxides alone it was hardly better than predicting no change. Barriers for electrons failed the same check (1.6 eV off, no better than no change), and oxynitrides, the interface's own dipole and the other properties are unchecked.", "properties": {"barrier for holes": {"bar": "missed, with an error in a change of 0.63 eV, where 0.5 was allowed and predicting no change gives 1.03", "least_change_taken_as_resolved": "0.65 eV"}}, "failed": {"barrier for electrons": "an error in a change of 1.63 eV, against a bar of 0.50 and 1.60 for predicting no change"}}, "known_limit": "Against 12 measured cases on GaN and SiC, ten of this method's conduction edges were within about 0.8 eV, as often high as low. MgO's was about 3 eV too low, and that of an oxide of Al and Ti 1.5 eV too high. So a change in the barrier for electrons between insulators was no better than predicting none.", "caveats": ["By our own rule, a cell is partly crystallised if its cations' strongest Bragg peak is over half a perfect crystal's. Glassy ones have 0.15 to 0.4 of it, and some lie between.", "The hybrid's gaps of these glasses can miss those of real films by about 2 eV either way. Silica's is 9.9 eV against a measured 8.9 (Afanas'ev and Stesmans, 2000), and MgO's barriers on GaN are 2.3 eV for holes and 0.1 for electrons, against a measured 1.2 and 2.8 (Supardan and colleagues, 2019)."], "quench_ps": 13.8, "partly_crystallised": false, "density_g_cm3": 2.708, "optical_permittivity_zz": 2.852, "gap_ev": {"r2scan": 3.666, "hse06": 4.61, "dielectric_dependent_pbe0": 6.239, "dielectric_dependent_pbe0_with_vibrations": 5.973}, "cations": {"Mg": {"anions_around": 4.714, "median_bond_angstrom": 2.082}, "Si": {"anions_around": 4.0, "median_bond_angstrom": 1.672}}, "largest_force_left_ev_angstrom": 0.041, "structure_from_learned_potential": {"lattice_angstrom": [[11.617, 0.0, 0.0], [0.0, 11.617, 0.0], [0.0, 0.0, 11.617]], "sites_fractional": [["Si", 0.7069, 0.1931, 0.8374], ["O", 0.4851, 0.7153, 0.8781], ["N", 0.1177, 0.5012, 0.3168], ["O", 0.8824, 0.6907, 0.7931], ["N", 0.7158, 0.8061, 0.5175], ["O", 0.2481, 0.6637, 0.2214], ["O", 0.8871, 0.9561, 0.7212], ["Si", 0.6327, 0.7106, 0.5909], ["N", 0.4005, 0.196, 0.4179], ["Si", 0.2232, 0.399, 0.2753], ["O", 0.249, 0.9228, 0.701], ["N", 0.3462, 0.4103, 0.2068], ["N", 0.1475, 0.7308, 0.6108], ["N", 0.0556, 0.0768, 0.7834], ["Si", 0.9865, 0.9521, 0.8237], ["O", 0.929, 0.956, 0.9468], ["Si", 0.3225, 0.0336, 0.6503], ["Mg", 0.7701, 0.9793, 0.9876], ["Si", 0.7943, 0.5292, 0.2969], ["Si", 0.4377, 0.6951, 0.4331], ["O", 0.831, 0.1668, 0.8936], ["Si", 0.8254, 0.7503, 0.4383], ["Si", 0.1239, 0.642, 0.2768], ["Mg", 0.8904, 0.1316, 0.7247], ["Si", 0.8773, 0.0529, 0.2575], ["Si", 0.7501, 0.7155, 0.0147], ["Mg", 0.3513, 0.4129, 0.0247], ["O", 0.652, 0.7604, 0.7303], ["O", 0.5147, 0.9262, 0.8144], ["Mg", 0.2009, 0.5495, 0.7103], ["Mg", 0.8246, 0.8091, 0.6771], ["Mg", 0.8094, 0.25, 0.3804], ["Si", 0.9777, 0.4197, 0.6763], ["O", 0.8487, 0.4565, 0.6906], ["Si", 0.6008, 0.6715, 0.2208], ["Si", 0.0485, 0.2247, 0.2966], ["Mg", 0.3915, 0.5782, 0.2306], ["N", 0.6039, 0.1228, 0.9052], ["O", 0.6837, 0.3334, 0.8455], ["O", 0.338, 0.1028, 0.197], ["Si", 0.4833, 0.0527, 0.8632], ["N", 0.5257, 0.3021, 0.6786], ["Mg", 0.1973, 0.8012, 0.1339], ["N", 0.1431, 0.1299, 0.3686], ["Si", 0.1563, 0.2861, 0.065], ["O", 0.7501, 0.344, 0.067], ["Mg", 0.905, 0.824, 0.1856], ["N", 0.3283, 0.7914, 0.4358], ["O", 0.4088, 0.992, 0.5509], ["N", 0.2559, 0.1525, 0.5904], ["Si", 0.1122, 0.1701, 0.8739], ["Mg", 0.4193, 0.2501, 0.2569], ["O", 0.2878, 0.2472, 0.0259], ["Mg", 0.7606, 0.4553, 0.5358], ["Mg", 0.892, 0.2311, 0.0495], ["N", 0.1345, 0.3015, 0.206], ["O", 0.9276, 0.4318, 0.9759], ["N", 0.7296, 0.5743, 0.9686], ["O", 0.0443, 0.7249, 0.1992], ["Si", 0.5586, 0.3835, 0.795], ["O", 0.9994, 0.9746, 0.2741], ["O", 0.7122, 0.5964, 0.6021], ["Mg", 0.1122, 0.1839, 0.6584], ["Si", 0.4775, 0.0777, 0.4605], ["O", 0.0037, 0.3119, 0.407], ["O", 0.1972, 0.2504, 0.8024], ["O", 0.494, 0.2216, 0.1101], ["O", 0.7119, 0.2975, 0.5212], ["Si", 0.1887, 0.7981, 0.7407], ["Mg", 0.3461, 0.2751, 0.7106], ["Si", 0.3415, 0.6968, 0.9205], ["O", 0.8061, 0.417, 0.373], ["O", 0.3603, 0.5656, 0.9629], ["O", 0.2188, 0.918, 0.253], ["O", 0.1039, 0.695, 0.4144], ["Si", 0.089, 0.4213, 0.4373], ["O", 0.7937, 0.0745, 0.3694], ["O", 0.3969, 0.052, 0.9736], ["Mg", 0.75, 0.5733, 0.774], ["O", 0.2955, 0.7916, 0.0052], ["Si", 0.2569, 0.1968, 0.4489], ["O", 0.3957, 0.0986, 0.7575], ["O", 0.8574, 0.6268, 0.3767], ["Si", 0.9734, 0.7244, 0.8928], ["O", 0.9832, 0.2823, 0.6551], ["O", 0.064, 0.4598, 0.7865], ["O", 0.6606, 0.5664, 0.2952], ["Si", 0.6299, 0.2273, 0.6062], ["O", 0.924, 0.7305, 0.5469], ["Si", 0.0496, 0.4809, 0.93], ["O", 0.716, 0.7312, 0.1539], ["N", 0.9239, 0.1901, 0.2299], ["Mg", 0.433, 0.6043, 0.7074], ["N", 0.2236, 0.3487, 0.4294], ["O", 0.8325, 0.842, 0.3371], ["Si", 0.8044, 0.4712, 0.0442], ["O", 0.8147, 0.988, 0.1514], ["O", 0.1296, 0.9175, 0.46], ["N", 0.2766, 0.6911, 0.7882], ["O", 0.5249, 0.9948, 0.3599], ["O", 0.8492, 0.5207, 0.1687], ["N", 0.0473, 0.5033, 0.5593], ["O", 0.3946, 0.562, 0.4033], ["O", 0.3307, 0.4569, 0.6638], ["O", 0.7262, 0.1681, 0.6993], ["Mg", 0.687, 0.9384, 0.3929], ["Mg", 0.3719, 0.4328, 0.5014], ["N", 0.4963, 0.6849, 0.5669], ["Si", 0.1283, 0.9849, 0.3339], ["Mg", 0.6017, 0.284, 0.0107], ["O", 0.5246, 0.6061, 0.1232], ["Mg", 0.394, 0.8932, 0.3034], ["O", 0.8934, 0.7429, 0.0137], ["N", 0.6858, 0.8266, 0.9468], ["N", 0.5106, 0.744, 0.3083], ["Si", 0.5857, 0.8116, 0.8467], ["O", 0.5894, 0.1147, 0.5362], ["O", 0.1542, 0.4181, 0.0002], ["Si", 0.0424, 0.6565, 0.5401], ["N", 0.0677, 0.8257, 0.8277], ["Si", 0.1993, 0.7977, 0.4825], ["Mg", 0.5405, 0.566, 0.9598], ["O", 0.5713, 0.5217, 0.7807], ["N", 0.0607, 0.2015, 0.0001], ["Si", 0.3811, 0.144, 0.0766], ["O", 0.0587, 0.6187, 0.9356], ["O", 0.4846, 0.3739, 0.9171]]}, "structure_after_r2scan": {"lattice_angstrom": [[11.834, 0.115, 0.064], [0.115, 11.264, 0.162], [0.064, 0.162, 11.73]], "sites_fractional": [["Si", 0.703, 0.1671, 0.852], ["O", 0.4835, 0.7144, 0.8796], ["N", 0.1182, 0.5143, 0.3167], ["O", 0.8756, 0.7041, 0.7885], ["N", 0.7208, 0.7948, 0.5166], ["O", 0.2534, 0.6805, 0.2211], ["O", 0.9034, 0.9697, 0.6746], ["Si", 0.633, 0.7042, 0.5931], ["N", 0.3976, 0.2083, 0.4208], ["Si", 0.214, 0.4027, 0.2732], ["O", 0.2669, 0.9235, 0.696], ["N", 0.3367, 0.4109, 0.208], ["N", 0.166, 0.7297, 0.6038], ["N", 0.0362, 0.0938, 0.7869], ["Si", 0.9898, 0.9549, 0.783], ["O", 0.9165, 0.9057, 0.8949], ["Si", 0.3367, 0.0409, 0.6544], ["Mg", 0.7871, 0.9609, 0.9865], ["Si", 0.7724, 0.5033, 0.3048], ["Si", 0.4504, 0.7085, 0.4281], ["O", 0.8112, 0.129, 0.9276], ["Si", 0.8239, 0.725, 0.4409], ["Si", 0.131, 0.6568, 0.2739], ["Mg", 0.8819, 0.1547, 0.6698], ["Si", 0.8809, 0.0361, 0.2651], ["Si", 0.7414, 0.7121, 0.0126], ["Mg", 0.3608, 0.3987, 0.0304], ["O", 0.6468, 0.7621, 0.7276], ["O", 0.5061, 0.9293, 0.8132], ["Mg", 0.2077, 0.549, 0.7069], ["Mg", 0.8226, 0.8195, 0.6633], ["Mg", 0.776, 0.2127, 0.3916], ["Si", 0.9887, 0.432, 0.6767], ["O", 0.8606, 0.4637, 0.6942], ["Si", 0.5996, 0.6803, 0.2204], ["Si", 0.0377, 0.2344, 0.3053], ["Mg", 0.3858, 0.5798, 0.2233], ["N", 0.5871, 0.1222, 0.9163], ["O", 0.6944, 0.3163, 0.8461], ["O", 0.358, 0.0861, 0.2043], ["Si", 0.4739, 0.054, 0.8712], ["N", 0.5443, 0.3033, 0.6785], ["Mg", 0.199, 0.8174, 0.1274], ["N", 0.1393, 0.1406, 0.3759], ["Si", 0.1414, 0.2938, 0.0677], ["O", 0.7517, 0.3323, 0.0697], ["Mg", 0.8959, 0.7945, 0.1774], ["N", 0.3419, 0.8098, 0.4278], ["O", 0.4421, 0.014, 0.5703], ["N", 0.2618, 0.1566, 0.5927], ["Si", 0.0977, 0.1786, 0.8786], ["Mg", 0.4176, 0.2533, 0.2583], ["O", 0.2717, 0.2422, 0.0389], ["Mg", 0.7783, 0.4471, 0.5397], ["Mg", 0.8821, 0.2057, 0.0669], ["N", 0.1209, 0.3095, 0.2075], ["O", 0.9234, 0.4471, 0.9771], ["N", 0.7207, 0.5677, 0.9765], ["O", 0.0498, 0.7335, 0.1909], ["Si", 0.5727, 0.3786, 0.798], ["O", 0.9927, 0.9664, 0.3167], ["O", 0.7046, 0.5813, 0.6087], ["Mg", 0.1225, 0.1872, 0.6681], ["Si", 0.489, 0.0962, 0.4626], ["O", 0.9967, 0.3322, 0.4055], ["O", 0.1931, 0.2509, 0.811], ["O", 0.4737, 0.2382, 0.1032], ["O", 0.7724, 0.2667, 0.5681], ["Si", 0.2007, 0.7981, 0.7334], ["Mg", 0.3553, 0.2828, 0.7113], ["Si", 0.3421, 0.6944, 0.9195], ["O", 0.7544, 0.381, 0.3734], ["O", 0.3635, 0.5612, 0.9726], ["O", 0.2044, 0.9305, 0.2528], ["O", 0.1167, 0.7125, 0.4091], ["Si", 0.0892, 0.4313, 0.4379], ["O", 0.7714, 0.0423, 0.3505], ["O", 0.3858, 0.0494, 0.9795], ["Mg", 0.7538, 0.5754, 0.7764], ["O", 0.2905, 0.7957, 0.9956], ["Si", 0.2547, 0.2031, 0.4521], ["O", 0.3908, 0.1099, 0.7667], ["O", 0.8367, 0.5807, 0.4061], ["Si", 0.9609, 0.7538, 0.885], ["O", 0.0002, 0.294, 0.646], ["O", 0.0659, 0.4718, 0.7885], ["O", 0.6502, 0.5637, 0.2909], ["Si", 0.649, 0.221, 0.6197], ["O", 0.9323, 0.7275, 0.5355], ["Si", 0.0422, 0.4995, 0.9299], ["O", 0.7108, 0.7347, 0.1493], ["N", 0.9182, 0.1822, 0.2495], ["Mg", 0.4382, 0.6003, 0.7041], ["N", 0.2192, 0.3557, 0.4281], ["O", 0.8299, 0.8002, 0.3259], ["Si", 0.8025, 0.4653, 0.0508], ["O", 0.8528, 0.9766, 0.1422], ["O", 0.1473, 0.9302, 0.4729], ["N", 0.284, 0.6853, 0.787], ["O", 0.5257, 0.0103, 0.3626], ["O", 0.8386, 0.505, 0.1816], ["N", 0.0576, 0.5126, 0.5599], ["O", 0.4074, 0.5746, 0.3921], ["O", 0.3364, 0.4551, 0.6549], ["O", 0.7149, 0.1283, 0.7177], ["Mg", 0.6639, 0.9007, 0.3722], ["Mg", 0.3708, 0.4385, 0.4879], ["N", 0.4987, 0.6884, 0.5638], ["Si", 0.1238, 0.992, 0.3463], ["Mg", 0.6031, 0.2745, 0.0153], ["O", 0.5172, 0.623, 0.1277], ["Mg", 0.3919, 0.927, 0.2958], ["O", 0.8797, 0.7379, 0.0153], ["N", 0.6785, 0.8268, 0.9422], ["N", 0.5353, 0.7695, 0.3154], ["Si", 0.5814, 0.812, 0.8436], ["O", 0.6082, 0.1533, 0.5069], ["O", 0.143, 0.4275, 0.9996], ["Si", 0.0571, 0.6672, 0.5352], ["N", 0.0753, 0.831, 0.7989], ["Si", 0.2163, 0.8052, 0.4799], ["Mg", 0.539, 0.5652, 0.9652], ["O", 0.578, 0.5216, 0.7862], ["N", 0.0486, 0.2053, 0.0059], ["Si", 0.3731, 0.1423, 0.0807], ["O", 0.049, 0.6409, 0.9313], ["O", 0.4917, 0.3682, 0.9141]]}, "run_times": ["r²SCAN and HSE06 on the channel's crystal in our DFT code (4 atoms): 11 s on 16 vCPUs (Intel Xeon).", "melt, quench and vibrations of the glass with PET-MAD, 6 runs (127 atoms): 1,802 to 2,136 s each on 4 vCPUs (AMD EPYC, Intel Xeon).", "r²SCAN relaxation of the glass in our DFT code, 6 runs (127 atoms): 93 to 500 s each on 16 vCPUs (AMD EPYC, Intel Xeon).", "levels of the glass in our DFT code, once with HSE06 and twice with dielectric-dependent PBE0, 6 runs (127 atoms): 211 to 695 s each on 16 vCPUs (AMD EPYC, Intel Xeon).", "melt and quench of the insulator on the channel with PET-MAD, 10 runs (312 atoms): 674 to 1,185 s each on 16 vCPUs (AMD EPYC, Intel Xeon).", "r²SCAN relaxation of the stack in our DFT code, 10 runs (402 atoms): 386 to 932 s each on 16 vCPUs (AMD EPYC, Intel Xeon)."]}